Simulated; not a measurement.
{"formula": "KCa4(BO3)3", "space_group": "Ama2", "property": "point defect", "of": {"defect": "Ca on K's site"}, "method": {"name": "r²SCAN supercell at one k-point, searched from several starting structures in PBEsol, corrected for its size, and set against HSE06's band edges", "program": "VASP 6.6.1, with our DFT code for the band edges and the permittivity, and pydefect 0.10.1 for the correction"}, "notes": ["Charges from +1 to −3 were calculated, in a supercell of 102 atoms whose images lie 10.6 Å apart. There, at one mean-value k-point, away from Γ, VASP relaxed 19 defect structures with PBEsol, and then, with r²SCAN, the best at each charge that the defect held. A relaxation stops, often at its first step in the second functional, once it is predicted to gain under 4 meV more in the first or 8 meV in the second, and that gain is counted. One that runs out of steps may have up to 50 meV left. The size correction (after Kumagai and Oba) uses a static permittivity of 9 to 25 by axis.", "This Ca has its usual valence at a charge of +1, so at −2 and −3 the last electrons may be trapped on the host's atoms beside it. Only the nearest neighbours are listed, so longer bonds may be left out. HSE06 often makes so wide a gap too narrow, by a few tenths of an eV or, in the widest, by over 2 eV, so levels may lie further from one edge or both than is given, and one just inside the true gap may be missed. The edges' error also passes into the formation energies of charged states, and of those with a shallow or localised carrier.", "The remaining notes are on the crystal's structure and ground state.", "The gap in r²SCAN is typically 20 to 30% too narrow, by our tests."], "caution": "Some of these results are doubtful; see the notes after them.", "values": {"host_band_gap_eV": 6.49, "stable_charges": null, "transition_levels": [{"charges": "+1/0", "above_valence_band_eV": null, "below_conduction_band_eV": null}], "formation_energy_with_fermi_level_at_valence_band_top_eV": {"+1": -3.51, "0": null}, "formation_energy_with_fermi_level_in_mid_gap_eV": -0.27, "growth_for_these_energies": {"favours_the_defect": "most", "chemical_potentials_from_elements_at_0_K_eV": {"Ca": -1.54, "K": -0.35}, "in_equilibrium_with": ["solid Ca₃(BO₃)₂ from the Materials Project", "solid CaB₆ from the Materials Project", "solid CaO from the Materials Project"]}, "opposite_growth": {"chemical_potentials_from_elements_at_0_K_eV": {"Ca": -5.65, "K": -2.01}, "in_equilibrium_with": ["O₂ gas at 1000 K and 1 bar", "solid KCaBO₃ from Alexandria", "solid KBO₂ from the Materials Project"], "adds_to_formation_energy_eV": 2.46}, "unpaired_electrons": {"+1": 0, "0": 1}}, "structure": {"cell": {"a": 10.602, "b": 11.477, "c": 6.508}, "sites": [["K", "4b", 0.25, 0.0812, 0.0005], ["Ca", "4a", 0, 0, 0.469], ["Ca", "4b", 0.25, 0.3468, 0.2413], ["Ca", "8c", 0.0288, 0.2866, 0.6102], ["B", "4a", 0, 0, 0.8963], ["B", "4b", 0.25, 0.1211, 0.4438], ["B", "4b", 0.25, 0.3267, 0.8184], ["O", "4a", 0, 0, 0.1063], ["O", "4b", 0.25, 0.0342, 0.586], ["O", "4b", 0.25, 0.3523, 0.6134], ["O", "8c", 0.0264, 0.3983, 0.2909], ["O", "8c", 0.1376, 0.1657, 0.3636], ["O", "8c", 0.1379, 0.3087, 0.924]], "relaxed_in": "r²SCAN", "starting_structure": "a measured one from the Crystallography Open Database"}, "ground_state": {"method": "r²SCAN", "program": "our DFT code", "energy_above_hull_meV_per_atom": 0, "magnetic_order": "none"}, "notes_on_the_results": {"notes": ["Aligned by the mean electrostatic potential, HSE06's valence-band top lies 0.81 eV below r²SCAN's, and its conduction-band bottom 0.26 eV above r²SCAN's, whose gap is 5.42 eV with the supercell's settings. Unless it is said below, a deep level stays put while those edges move, so its depth changes by that edge's shift.", "The charges' crossing (+1/−2) lies 5.74 eV above the valence-band top.", "At a charge of +1, it has 8 O at 2.43 to 2.72 Å, 4 B at 2.74 to 2.98 Å and 1 Ca at 3.28 Å, where K had 10 O at 2.73 to 3.24 Å, 4 B at 2.89 to 3.06 Å and 1 Ca at 3.17 Å (of which 2 O are now 3.50 Å away), and lies 0.3 Å off the site. At a charge of −2, with one unpaired electron and 48% of the atoms' spin on one B and one Ca, it has 6 O at 2.31 to 2.93 Å, 4 B at 2.40 to 3.02 Å and 1 Ca at 3.23 Å, where K had 10 O at 2.73 to 3.24 Å, 4 B at 2.89 to 3.06 Å and 1 Ca at 3.17 Å (of which 1 B is now 3.31 Å away and 4 O are now 3.17 to 3.63 Å away), and lies 0.6 Å off the site. At a charge of −3, it has 6 O at 2.33 to 3.02 Å, 4 B at 2.41 to 3.04 Å and 1 Ca at 3.19 Å, where K had 10 O at 2.73 to 3.24 Å, 4 B at 2.89 to 3.06 Å and 1 Ca at 3.17 Å (of which 1 B is now 3.36 Å away and 4 O are now 3.23 to 3.91 Å away), and lies 0.6 Å off the site. At a charge of 0 the defect has the localised electron. 26% of its orbital is on one B, with 23% on one Ca and 33% in all on three O nearby. The B's 3 bonds to O, of 1.38 Å, lengthen by 0.07 Å. The B moves 0.31 Å out of the plane of those three. Farther out, one O at 3.05 Å moves most, by 0.46 Å.", "At a charge of −1 it or the atoms near it can rearrange, but the best such structure that was found misses being stable by 0.19 eV where it comes nearest: it has 5 O at 2.28 to 2.55 Å, 3 B at 2.52 to 3.02 Å and 1 Ca at 3.22 Å, where K had 10 O at 2.73 to 3.24 Å, 4 B at 2.89 to 3.06 Å and 1 Ca at 3.17 Å (of which 1 B is now 3.67 Å away and 5 O are now 3.41 to 4.07 Å away), and lies 0.8 Å off the site, and one O atom has moved 0.7 Å away from the defect's site.", "The following capture's numbers are only for information, and aren't settled, since the energy of one of its two charges isn't. At a charge of 0 the defect can capture a hole from the valence-band top, which frees 5.19 eV. The atoms then move, by 3.4 amu^½ Å in mass-weighted distance, and give 2.26 eV to phonons, so the emission peaks at 2.93 eV. Of that relaxation, 0.46 eV is the correction for the cell's size, mostly for the ions' polarisation beyond it. The motion and its forces are only those within the cell. By the forces that set off that motion, the phonons' mean energy is 88 meV, and so the Huang–Rhys factor is 26. That makes the band 1.05 eV wide at half its height in the cold, and 1.08 eV at 300 K. The two states' parabolas cross 0.95 eV up, which is the classical barrier to capture without light. Any error in HSE06's gap passes into these energies.", "At a charge of 0 the electron is loosely trapped. In our tests such ones came out up to 1.1 eV deeper than in HSE06, so that charge's energy and levels aren't settled. The closed shell at a charge of −1 came out unstable beside a stable open one, from whose structure it wasn't started. So a lower form or spin of it may have been missed, and its energy and levels aren't settled. Whether a charge more negative than 0 is stable isn't known, since that turns on an energy that this method can't give.", "These numbers aren't settled, and are only for information. The charges that came out stable are +1, 0, −2 and −3. With the Fermi level at the valence-band top, the formation energy came out at 1.68 eV at a charge of 0, 7.89 eV at −1, 13.71 eV at −2 and 19.87 eV at −3. A localised carrier's energy is from an orbital of the distorted cell without it, and moves with its band edge from r²SCAN to HSE06. Counted from the valence-band top, the runs put the level (+1/0) at 5.19 eV, the level (0/−2) at 6.02 eV and the level (−2/−3) at 6.16 eV.", "O₂ is taken as no richer than at 1000 K and 1 bar, and all else is at 0 K. With the Fermi level less than 3.51 eV above the valence-band top its energy is below zero, so it would form until it had pushed the Fermi level back."], "on_the_method": {"known_error": "This sort of defect wasn't checked systematically, but donors' levels deeper than 0.1 eV were 0.4 eV from measured ones on average, and anion vacancies' 0.6 eV; formation energies were 0.5 eV off for Schottky and Frenkel pairs, nearly all in halides, and a like calculation of neutral oxygen vacancies was 0.8 eV off."}}, "run_times": {"this_property": ["Our DFT code, r²SCAN single point (34 atoms, 24 k-points): 20 s on 4 vCPUs (AMD EPYC).", "Our DFT code, HSE06 single point with band energies (34 atoms, 18 k-points, bands at 3 k-points): 2.5 min on 16 vCPUs (AMD EPYC).", "Our DFT code, r²SCAN single point with band energies (34 atoms, 75 k-points, bands at 4 k-points): 12 s on 16 vCPUs (AMD EPYC).", "Our DFT code, r²SCAN DFPT Γ-point phonons, permittivity and Born charges with their ground state (34 atoms, 24 k-points, further k-points of its own for the field's response): 1.7 min on 16 vCPUs (AMD EPYC).", "pydefect, finite-size charge corrections, 27 runs: 2 to 4 s each on 4 vCPUs, summing to 69 s.", "Its runs, timed or not, include those on the perfect crystal, and any on an element, but not those behind its hull of competing phases."]}}